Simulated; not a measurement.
{"material": "amorphous SiO₂/largely crystalline HfO₂ with an oxide layer of Y, at 10.9×10¹⁴ cations/cm²", "family": "thinner and thicker dipole layers between amorphous silica and largely crystalline hafnia", "design": {"dopant": "Y", "codopant": null, "share": 50, "cations": 12}, "added_cations_1e14_per_cm2": {"Y": 10.88}, "method": "Learned potentials made this structure. NEP89 quenched the two films, and PET-MAD relaxed them, and then, with every mass set to 25 u, melted the middle of the stack at 5000 K, held it at 3200 K for 4.5 ps, cooled it to 1400 K in 9 ps and then to 100 K, and relaxed it. r²SCAN at 500 eV (PAW, Γ point, dipole correction) then relaxed it for up to 12 steps, towards 0.12 eV/Å. Atoms tagged 0 stayed where the potentials put them, and those tagged 2 moved as one body. The undoped stacks' and crystalline oxides' values were calculated beforehand in the DFT code, with the same PAW files. A threshold shift is the vacuum step of a blank, which is the same stack with a layer of HfO₂, less this stack's. The blank's layer has as many cations as this one. What HSE06 adds to the blank is taken from a blank with eight. No cell was tested for whether bonds still join the silica to the hafnia.", "check_against_measurements": "At this dose the method failed its check. With La, Al and Y, mean shifts from the blank were 0.37 V off, where predicting no shift gives 0.29, though the three came out in the measured order. From the stack with no layer, which wasn't the check's zero, they were 0.20 V off. The measured values were interpolated or scaled from other doses, and the other elements and quantities are unchecked at this one. Measured with Y alone, in other stacks: −0.14 V for 0.1 nm of its oxide, and −0.22 V for 0.7 nm (Zheng et al., IEEE Transactions on Electron Devices, 2022).", "limits": "There is no silicon channel, gate metal or fixed charge, and the layer was put at the interface by hand. The potentials have no explicit long-range electrostatics. PET-MAD's energies favour large dipoles more than r²SCAN's do, so it probably exaggerates differences between layers. The slab's free faces can set its gap. The melt's height is fixed by an assumed volume for each oxide, which the added thickness mostly repeats.", "note": "This is one small glass. Its step scatters from glass to glass by 0.6 to 1.2 V, depending on the layer, so only the mean of many is a prediction. A state's shares are as the DFT code divides it among the atoms, and another division would give other shares.", "zero_of_the_shifts": "The blank only adds HfO₂ to HfO₂, which should shift nothing, yet its vacuum step lies 0.41 ± 0.05 V from that of the stack with no layer, for an unknown cause. So the zero of these shifts is unsure by about that much, and those from the blank were mostly more negative than the measured ones.", "threshold_shift_of_all_cells_V": {"mean": -0.667, "standard_error": 0.079, "cells": 128, "mean_from_the_stack_with_no_layer": -0.257}, "r2SCAN": {"vacuum_step_hafnia_less_silica_eV": -1.22, "slab_gap_eV": 4.371, "highest_filled_state_shares": {"O": 0.95, "Si": 0.01, "Hf": 0.0, "Y": 0.04}, "lowest_empty_state_shares": {"O": 0.39, "Si": 0.0, "Hf": 0.61, "Y": 0.0}, "threshold_shift_V": -0.59, "largest_force_left_eV_per_angstrom": 0.114, "dopants": {"Y": {"effective_coordination_number": 5.57, "oxygen_bond_angstrom": 2.27, "share_of_its_oxygens_on_Si": 0.46, "share_of_its_oxygens_on_Hf": 0.59}}, "Si_O_Si_bridges": 38, "oxygens_on_one_Si": 20, "O_O_bonds": 0}, "structure_from_the_learned_potentials": {"cell_angstrom": [10.5, 10.5, 30.0], "elements": "O Si Si Si O O O Si O O O Si Si O Si O Si Si Si O Si O O Si O O O Si Si O O O O O Si O O Si O O Si O O O O Si O O Si O O O O Si O Si O O O Si Si O O Si O O O O O O O O Hf O O Hf O O O O Hf O O Hf Hf O Hf O O O Hf O Hf O O O O O Hf O Hf O O O Hf O O Hf O O Hf Hf O O Hf O O O O Hf Hf O O O O Hf O Hf O O Hf O O O Hf O O O Hf O Hf O O Hf Y O Y Y Y O O Y Y Y O O Y O Y O O O O O O O Y O O O Y O Y O", "tags": "111000111110010001101110010110011100010110000011001010110000011100100001212122111212211222111112212121112212111121222211221111222212112222221121111111111111111111111111111111", "positions_angstrom": [[3.657, 1.219, 13.795], [3.48, 2.874, 13.938], [6.404, 7.37, 9.043], [1.159, 3.825, 5.829], [6.919, 7.622, 5.845], [6.469, 1.469, 6.066], [10.303, 4.224, 9.828], [9.339, 1.092, 11.559], [4.926, 7.397, 15.431], [7.86, 0.638, 11.048], [8.41, 2.491, 16.142], [8.874, 3.632, 6.155], [10.361, 4.846, 8.33], [3.496, 9.839, 15.511], [3.841, 4.795, 5.633], [1.033, 4.197, 7.416], [7.846, 0.888, 6.744], [7.131, 1.249, 9.717], [4.713, 9.893, 9.741], [4.77, 3.497, 5.234], [9.936, 4.24, 11.432], [10.241, 0.849, 10.232], [2.718, 7.462, 11.29], [8.081, 8.376, 6.729], [1.217, 0.791, 8.066], [9.597, 2.693, 11.941], [1.856, 8.238, 7.247], [8.75, 4.048, 15.993], [0.65, 10.378, 9.318], [8.982, 2.022, 6.448], [10.392, 9.069, 8.698], [2.015, 3.206, 14.544], [7.909, 7.603, 12.625], [5.518, 8.506, 9.726], [2.26, 1.358, 6.963], [3.602, 4.779, 7.232], [3.718, 9.927, 8.456], [2.638, 9.039, 11.471], [2.317, 4.683, 5.041], [5.589, 0.742, 9.719], [2.722, 10.419, 14.212], [7.567, 8.204, 8.288], [1.594, 2.268, 5.814], [10.159, 4.002, 5.203], [4.715, 6.122, 5.311], [6.066, 3.047, 6.117], [4.018, 3.506, 12.526], [7.156, 2.821, 9.986], [0.318, 7.854, 7.722], [0.245, 6.421, 8.496], [1.632, 9.736, 10.415], [8.157, 9.908, 6.188], [2.3, 9.439, 13.022], [4.162, 3.597, 8.175], [9.559, 0.337, 12.977], [7.456, 6.291, 11.873], [7.372, 3.883, 5.593], [3.384, 2.216, 7.776], [7.768, 0.681, 8.329], [3.17, 9.232, 7.08], [5.41, 7.195, 6.321], [4.09, 4.086, 9.721], [6.845, 6.359, 10.27], [5.92, 8.55, 15.965], [5.585, 6.609, 7.836], [2.811, 0.039, 6.187], [4.0, 9.874, 11.177], [9.612, 7.793, 6.601], [8.996, 4.578, 7.477], [4.389, 8.449, 6.389], [5.712, 3.369, 7.689], [8.601, 5.132, 11.682], [4.152, 0.014, 24.531], [6.98, 6.907, 19.123], [5.625, 0.015, 23.146], [0.718, 1.792, 19.437], [2.86, 8.771, 24.903], [8.145, 7.013, 22.951], [9.813, 0.303, 19.575], [4.417, 7.148, 19.121], [8.271, 6.983, 20.735], [8.148, 3.514, 22.953], [4.817, 0.096, 19.483], [4.152, 3.514, 24.533], [6.736, 5.267, 23.437], [6.93, 8.707, 21.268], [8.802, 6.696, 16.873], [5.62, 7.015, 23.143], [0.053, 1.764, 24.954], [0.053, 8.765, 24.956], [5.745, 1.912, 19.513], [6.951, 3.737, 19.297], [8.222, 3.733, 20.835], [1.681, 1.801, 21.263], [4.304, 5.274, 20.818], [2.899, 0.015, 22.945], [5.3, 8.763, 24.959], [1.81, 8.797, 21.276], [9.404, 3.514, 24.534], [4.603, 3.234, 15.127], [1.486, 5.269, 23.432], [4.279, 1.875, 21.115], [4.806, 5.29, 17.267], [1.897, 3.482, 19.09], [1.49, 1.766, 23.43], [0.368, 7.018, 23.141], [1.785, 5.201, 21.298], [6.74, 1.764, 23.439], [4.298, 8.736, 21.018], [9.16, 10.424, 15.746], [2.008, 0.16, 16.964], [5.711, 8.768, 19.458], [5.624, 3.515, 23.146], [6.962, 5.351, 21.322], [1.489, 8.767, 23.429], [0.373, 0.016, 23.14], [0.051, 5.266, 24.956], [5.298, 5.266, 24.959], [1.961, 5.458, 16.753], [3.114, 3.579, 20.83], [9.402, 7.015, 24.533], [8.15, 0.008, 22.953], [9.457, 5.386, 20.753], [9.651, 7.172, 18.631], [4.445, 3.432, 19.105], [8.337, 10.234, 20.846], [2.897, 3.517, 22.949], [9.407, 0.012, 24.532], [8.111, 5.267, 24.907], [8.113, 1.767, 24.908], [3.279, 0.027, 20.865], [2.857, 5.271, 24.903], [6.321, 9.787, 14.976], [7.257, 1.719, 21.067], [6.738, 8.765, 23.436], [2.893, 7.024, 22.947], [0.372, 3.517, 23.141], [2.861, 1.768, 24.902], [4.149, 7.016, 24.532], [5.301, 1.764, 24.959], [3.107, 7.008, 20.841], [1.872, 6.9, 19.271], [8.111, 8.764, 24.909], [5.571, 5.316, 19.193], [0.614, 8.746, 19.41], [0.454, 1.44, 17.382], [5.362, 5.41, 14.799], [5.752, 3.89, 11.06], [8.536, 0.795, 17.569], [1.66, 8.766, 17.358], [2.051, 0.148, 19.195], [1.061, 5.367, 14.738], [10.125, 1.69, 14.718], [8.577, 8.927, 14.316], [9.526, 4.779, 17.268], [9.716, 3.053, 19.692], [0.433, 5.215, 19.135], [6.369, 1.497, 17.644], [3.25, 3.7, 17.174], [6.21, 5.48, 12.617], [1.376, 0.432, 14.963], [3.112, 5.722, 13.903], [7.432, 7.948, 16.156], [7.41, 9.975, 19.1], [0.701, 4.858, 12.252], [7.548, 5.146, 15.788], [2.768, 5.416, 11.833], [9.828, 3.984, 14.77], [9.484, 8.589, 20.973], [3.452, 1.518, 17.101], [3.255, 7.238, 17.215], [9.913, 7.141, 15.345], [5.178, 0.978, 15.925], [5.286, 9.014, 17.384]]}, "structure_after_r2SCAN": {"cell_angstrom": [10.5, 10.5, 30.0], "elements": "O Si Si Si O O O Si O O O Si Si O Si O Si Si Si O Si O O Si O O O Si Si O O O O O Si O O Si O O Si O O O O Si O O Si O O O O Si O Si O O O Si Si O O Si O O O O O O O O Hf O O Hf O O O O Hf O O Hf Hf O Hf O O O Hf O Hf O O O O O Hf O Hf O O O Hf O O Hf O O Hf Hf O O Hf O O O O Hf Hf O O O O Hf O Hf O O Hf O O O Hf O O O Hf O Hf O O Hf Y O Y Y Y O O Y Y Y O O Y O Y O O O O O O O Y O O O Y O Y O", "tags": "111000111110010001101110010110011100010110000011001010110000011100100001212122111212211222111112212121112212111121222211221111222212112222221121111111111111111111111111111111", "positions_angstrom": [[3.519, 1.19, 13.36], [3.416, 2.822, 13.657], [6.405, 7.371, 9.018], [1.159, 3.825, 5.829], [6.919, 7.622, 5.845], [6.469, 1.469, 6.066], [10.298, 4.163, 9.785], [9.31, 1.06, 11.467], [4.808, 7.436, 15.01], [7.808, 0.624, 11.028], [8.284, 2.502, 15.725], [8.874, 3.632, 6.155], [10.361, 4.846, 8.33], [3.49, 9.868, 15.166], [3.841, 4.795, 5.633], [1.033, 4.197, 7.416], [7.846, 0.888, 6.744], [7.11, 1.249, 9.695], [4.726, 9.89, 9.724], [4.77, 3.497, 5.234], [9.9, 4.185, 11.373], [10.164, 0.878, 10.115], [2.688, 7.411, 10.937], [8.081, 8.376, 6.729], [1.217, 0.791, 8.066], [9.599, 2.645, 11.905], [1.856, 8.238, 7.247], [8.628, 4.062, 15.633], [0.62, 10.396, 9.281], [8.982, 2.022, 6.448], [10.392, 9.069, 8.698], [2.01, 3.197, 14.379], [7.981, 7.596, 12.386], [5.549, 8.514, 9.721], [2.26, 1.358, 6.963], [3.602, 4.779, 7.232], [3.718, 9.927, 8.456], [2.617, 8.954, 11.298], [2.317, 4.683, 5.041], [5.563, 0.763, 9.703], [2.674, 10.372, 13.872], [7.567, 8.204, 8.288], [1.594, 2.268, 5.814], [10.159, 4.002, 5.203], [4.715, 6.122, 5.311], [6.066, 3.047, 6.117], [3.949, 3.538, 12.296], [7.191, 2.819, 9.938], [0.318, 7.854, 7.722], [0.245, 6.421, 8.496], [1.611, 9.815, 10.384], [8.157, 9.908, 6.188], [2.244, 9.212, 12.858], [4.162, 3.597, 8.175], [9.602, 0.255, 12.821], [7.467, 6.265, 11.742], [7.372, 3.883, 5.593], [3.384, 2.216, 7.776], [7.768, 0.681, 8.329], [3.17, 9.232, 7.08], [5.41, 7.195, 6.321], [4.065, 4.124, 9.692], [6.859, 6.302, 10.161], [5.835, 8.579, 15.487], [5.585, 6.609, 7.836], [2.811, 0.039, 6.187], [3.985, 9.815, 11.138], [9.612, 7.793, 6.601], [8.996, 4.578, 7.477], [4.389, 8.449, 6.389], [5.712, 3.369, 7.689], [8.552, 5.044, 11.594], [4.08, 0.005, 24.008], [6.984, 6.843, 18.493], [5.552, 0.006, 22.623], [0.666, 1.804, 18.962], [2.787, 8.763, 24.38], [8.072, 7.005, 22.428], [9.784, 0.292, 19.132], [4.399, 7.143, 18.624], [8.251, 6.961, 20.183], [8.076, 3.506, 22.43], [4.798, 0.089, 19.042], [4.08, 3.506, 24.01], [6.664, 5.259, 22.914], [6.872, 8.663, 20.738], [8.59, 6.685, 16.588], [5.547, 7.007, 22.621], [-0.019, 1.756, 24.431], [-0.02, 8.757, 24.433], [5.649, 1.945, 19.06], [6.877, 3.736, 18.787], [8.152, 3.725, 20.314], [1.608, 1.808, 20.771], [4.241, 5.281, 20.337], [2.827, 0.007, 22.422], [5.228, 8.755, 24.436], [1.763, 8.804, 20.774], [9.332, 3.506, 24.011], [4.597, 3.138, 14.785], [1.414, 5.26, 22.909], [4.198, 1.88, 20.631], [4.661, 5.278, 16.781], [1.832, 3.471, 18.615], [1.417, 1.758, 22.907], [0.296, 7.009, 22.618], [1.713, 5.198, 20.774], [6.667, 1.756, 22.916], [4.251, 8.725, 20.522], [9.133, 10.432, 15.505], [1.997, 0.164, 16.566], [5.672, 8.776, 18.941], [5.552, 3.507, 22.624], [6.888, 5.37, 20.77], [1.416, 8.758, 22.906], [0.301, 0.008, 22.617], [-0.021, 5.258, 24.433], [5.225, 5.257, 24.436], [1.785, 5.445, 16.47], [3.043, 3.591, 20.331], [9.33, 7.007, 24.01], [8.078, 0.0, 22.43], [9.398, 5.339, 20.259], [9.575, 7.162, 18.287], [4.366, 3.462, 18.622], [8.289, 10.191, 20.354], [2.825, 3.508, 22.426], [9.335, 0.004, 24.01], [8.038, 5.259, 24.384], [8.041, 1.758, 24.385], [3.23, 0.01, 20.376], [2.785, 5.262, 24.38], [6.272, 9.806, 14.51], [7.184, 1.702, 20.552], [6.666, 8.757, 22.914], [2.82, 7.016, 22.424], [0.3, 3.509, 22.618], [2.788, 1.759, 24.379], [4.077, 7.008, 24.009], [5.229, 1.756, 24.436], [3.069, 7.022, 20.341], [1.837, 6.936, 18.786], [8.038, 8.756, 24.386], [5.495, 5.304, 18.706], [0.544, 8.754, 18.94], [0.456, 1.52, 16.897], [5.255, 5.399, 14.537], [5.77, 3.908, 10.966], [8.48, 0.884, 17.235], [1.593, 8.768, 16.893], [1.991, 0.142, 18.728], [0.914, 5.443, 14.464], [10.128, 1.726, 14.5], [8.592, 8.949, 14.051], [9.369, 4.783, 16.926], [9.608, 2.984, 19.171], [0.42, 5.232, 18.64], [6.333, 1.476, 17.26], [3.11, 3.652, 16.682], [6.193, 5.504, 12.471], [1.332, 0.401, 14.591], [3.002, 5.746, 13.668], [7.311, 7.914, 15.693], [7.427, 9.878, 18.589], [0.666, 4.855, 12.13], [7.41, 5.133, 15.442], [2.718, 5.39, 11.596], [9.748, 4.018, 14.453], [9.438, 8.578, 20.53], [3.458, 1.492, 16.755], [3.144, 7.214, 16.759], [9.797, 7.123, 15.103], [5.184, 0.967, 15.549], [5.266, 9.098, 16.915]]}, "run_times": ["melt and quench of 2 cells with the learned potential PET-MAD, 64 runs (174 atoms): 2,222 to 5,512 s each on 4 vCPUs (AMD EPYC, Intel Xeon).", "r²SCAN relaxation, 128 runs (174 atoms): 111 to 937 s each on 16 vCPUs (AMD EPYC, Intel Xeon).", "HSE06 single point, 4 runs (174 atoms): 446 to 554 s each on 16 vCPUs (AMD EPYC)."]}